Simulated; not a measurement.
{"material": "Pt(001) on Y₂SiO₅(001) (X2 oxyorthosilicate structure)", "family": "metal films on oxides and halides", "design": {"metal": "Pt(001)", "substrate": "Y2SiO5(001)"}, "interface": "Pt(001) on Y₂SiO₅(001) (X2 oxyorthosilicate structure)", "metal_structure": "fcc", "model": "A clean film on a clean face, at 0 K. It is strained to a common cell with at least six of its atoms to a layer, and never to a smaller one or a multiple of that, even where the two lattices match, so it usually meets the face at many different sites. The work of adhesion is the work to part them, or twice the metal's surface energy if that is less. The contact angle follows from it by the Young–Dupré equation.", "method": "r²SCAN+rVV10 with PAW at 450 eV, in the DFT code. The learned potential PET-MAD searched for the face's reconstruction and the film's placing, and DFT relaxed the lowest that it found, with the ceramic's lower half held and the film's outer layers rigid. There is no dipole correction. Each material's crystal and surface energy, and an insulator's band edges, were calculated once beforehand, and aren't among this design's timed runs.", "check_against_measurements": {"summary": "The work of adhesion was compared with published wetting, mostly read at second hand (Harding 1970, Ogino 1973, Li 1992, Gladkikh 2015, and others). Nearly all is of liquid drops, whose works were divided by 0.78, the median ratio of the liquids' measured tensions to the calculated surface energies. On 46 pairs, changes were 0.73 J/m² off, against 0.84 for predicting none, but changes of substrate alone were no better than predicting none, and Fe, Co and Ni on silica came out about 1 J/m² too low. So the least change is supported only for a change of metal. A single contact angle, fitted to all pairs, does better, at 0.60. Pairs that reacted in the laboratory were left out, though some are allowed here, such as Ti on MgO. The angle was not scored, and the height and the barrier are unchecked. Three pairs that were found later, on Y₂O₃ and BaTiO₃, were missed by 0.4 to 0.6 J/m², and leave those figures nearly as they are. Only 16 of the listed crystals were compared, so the rest are unchecked, as are films of Sb, Bi and compounds.", "properties": {"work of adhesion": {"bar": "missed, with an error in a change of 0.73 J/m² where at most 0.45 was allowed, and 73% of signs right where 80% were needed", "least_change_taken_as_resolved": "0.8 J/m²"}}, "failed": {"a work of adhesion's change between two substrates": "an error in a change of 0.68 J/m², against a bar of 0.45 and 0.60 for predicting no change"}}, "caution": "Some of these results are doubtful; see the notes after them.", "work_of_adhesion_J_per_m2": 1.21, "work_to_part_J_per_m2": 1.21, "work_to_part_before_sides_relax_J_per_m2": 1.77, "work_to_part_by_PET_MAD_J_per_m2": 0.78, "given_back_as_sides_relax_J_per_m2": {"film": 0.32, "ceramic": 0.24}, "contact_angle_degrees": 121, "metal_surface_energy_J_per_m2": 2.5, "ceramic_surface_energy_mean_of_both_faces_J_per_m2": 1.57, "first_layer_above_highest_ceramic_atom_angstrom": 2.11, "first_layer_to_nearest_ceramic_atom": {"Pt–Y": {"least_angstrom": 2.69, "mean_angstrom": 3.29, "film_atoms": 18, "film_atoms_near_the_least": 5, "near_means_within_angstrom": 0.35}, "Pt–O": {"least_angstrom": 2.03, "mean_angstrom": 2.93, "film_atoms": 18, "film_atoms_near_the_least": 6, "near_means_within_angstrom": 0.35}, "Pt–Si": {"least_angstrom": 3.29, "mean_angstrom": 4.3, "film_atoms": 18, "film_atoms_near_the_least": 3, "near_means_within_angstrom": 0.35}}, "in_the_top_angstrom_of_a_cell_of_the_bare_face": "4 O and 1 Y", "area_angstrom2": 144.6, "film_principal_strains": [0.0499, -0.0071], "angle_as_laid_between_film_shortest_in_plane_bond_and_face_shortest_repeat_degrees": 8.2, "k_mesh": [2, 2, 1], "electron_barrier_with_HSE06_edges_eV": 4.09, "ceramic_HSE06_gap_on_its_mesh_eV": 6.59, "barrier_range_over_the_middle_atoms_eV": 0.79, "barrier_definition": "The bulk's HSE06 conduction edge, lined up on the electrostatic potential at the slab's middle atoms, less the slab's r²SCAN+rVV10 Fermi level. The range is the span of those atoms' line-ups. That span is between single sites of a thin, relaxed slab, and isn't the mean's error. In 173 test designs the innermost atoms alone moved the mean by at most about 0.25 eV.", "bulk_HSE06_and_r2SCAN_edges_seconds_on_16_CPUs": 223, "crystals": ["Y₂SiO₅ is indexed in C2/c, with a = 14.403 Å, b = 6.693 Å, c = 10.373 Å, β = 122.2°, as DFT relaxed it. It started from the Crystallography Open Database's entry 1542007, which PET-MAD relaxed first."], "structure_relaxed_by_PET_MAD": {"cell_angstrom": [[-10.761, 6.069, 0.0], [-2.3, -12.139, 0.0], [0.0, 0.0, 26.675]], "elements": ["Y", "Y", "Y", "O", "O", "O", "O", "O", "O", "O", "O", "O", "Y", "Y", "Y", "O", "O", "O", "O", "O", "O", "Si", "Si", "Si", "Si", "Si", "Si", "O", "O", "O", "O", "O", "O", "Y", "Y", "Y", "O", "O", "O", "O", "O", "O", "O", "O", "O", "Y", "Y", "Y", "Y", "Y", "Y", "O", "O", "O", "O", "O", "O", "O", "O", "O", "Y", "Y", "Y", "O", "O", "O", "O", "O", "O", "Si", "Si", "Si", "Si", "Si", "Si", "O", "O", "O", "O", "O", "O", "Y", "Y", "Y", "O", "O", "O", "O", "O", "O", "O", "O", "O", "Y", "Y", "Y", "Pt", "Pt", "Pt", "Pt", "Pt", "Pt", "Pt", "Pt", "Pt", "Pt", "Pt", "Pt", "Pt", "Pt", "Pt", "Pt", "Pt", "Pt", "Pt", "Pt", "Pt", "Pt", "Pt", "Pt", "Pt", "Pt", "Pt", "Pt", "Pt", "Pt", "Pt", "Pt", "Pt", "Pt", "Pt", "Pt", "Pt", "Pt", "Pt", "Pt", "Pt", "Pt", "Pt", "Pt", "Pt", "Pt", "Pt", "Pt", "Pt", "Pt", "Pt", "Pt", "Pt", "Pt", "Pt", "Pt", "Pt", "Pt", "Pt", "Pt", "Pt", "Pt", "Pt", "Pt", "Pt", "Pt", "Pt", "Pt", "Pt", "Pt", "Pt", "Pt"], "positions_angstrom": [[-3.881, -7.128, 5.669], [-9.522, 5.011, 5.669], [-6.701, -1.059, 5.669], [-8.947, -0.247, 5.5], [-6.126, -6.316, 5.5], [-1.006, -0.247, 5.5], [-2.956, -9.04, 5.752], [-8.597, 3.099, 5.752], [-5.777, -2.97, 5.752], [-11.09, -5.138, 6.25], [-5.97, 0.931, 6.25], [-3.149, -5.138, 6.25], [-7.146, -4.426, 6.514], [-4.325, -10.495, 6.514], [-9.966, 1.644, 6.514], [-10.925, -1.92, 6.462], [-8.105, -7.99, 6.462], [-2.985, -1.92, 6.462], [-8.233, -2.395, 6.711], [-5.413, -8.464, 6.711], [-11.054, 3.674, 6.711], [-9.483, -1.318, 6.63], [-6.663, -7.388, 6.63], [-1.542, -1.318, 6.63], [-10.447, -5.522, 7.696], [-5.326, 0.547, 7.696], [-2.506, -5.522, 7.696], [-2.897, -7.14, 7.769], [-10.838, -7.14, 7.769], [-5.717, -1.07, 7.769], [-8.87, -5.231, 7.824], [-3.75, 0.838, 7.824], [-11.691, 0.838, 7.824], [-12.323, -3.008, 7.683], [-7.203, 3.062, 7.683], [-4.382, -3.008, 7.683], [-9.261, -0.473, 8.027], [-6.441, -6.542, 8.027], [-1.32, -0.473, 8.027], [-6.436, -3.737, 8.432], [-3.616, -9.806, 8.432], [-9.256, 2.332, 8.432], [-11.341, -4.798, 8.832], [-6.22, 1.272, 8.832], [-3.4, -4.798, 8.832], [-7.558, -1.705, 9.018], [-4.737, -7.774, 9.018], [-10.378, 4.365, 9.018], [-7.443, -5.253, 9.657], [-2.323, 0.815, 9.645], [-10.289, 0.827, 9.643], [-11.659, -2.19, 9.665], [-8.835, -8.287, 9.653], [-3.706, -2.235, 9.638], [-8.477, -3.23, 10.378], [-5.734, -9.327, 10.355], [-0.609, -3.265, 10.375], [-8.499, -0.263, 10.5], [-5.687, -6.445, 10.579], [-0.596, -0.455, 10.625], [-10.576, -3.865, 10.965], [-5.514, 2.112, 10.96], [-2.702, -3.938, 10.972], [-3.308, -7.882, 10.86], [-8.922, 4.255, 10.867], [-6.093, -1.807, 10.851], [-9.296, -5.948, 10.909], [-4.173, 0.105, 10.857], [-1.408, -5.93, 10.895], [-1.73, -7.558, 10.869], [-9.639, -7.568, 10.862], [-4.511, -1.504, 10.834], [-5.468, -5.734, 12.022], [-2.606, -11.725, 11.974], [-8.292, 0.385, 11.969], [-6.782, -4.757, 12.041], [-3.934, -10.764, 11.934], [-9.612, 1.366, 12.07], [-11.959, -5.006, 12.128], [-6.876, 0.994, 12.259], [-4.053, -5.098, 12.271], [-7.514, -2.72, 12.367], [-4.826, -8.787, 12.314], [-10.478, 3.424, 12.323], [-11.691, -1.997, 12.198], [-8.819, -8.112, 12.172], [-3.684, -2.055, 12.136], [-9.284, -3.98, 12.948], [-4.155, 1.912, 12.944], [-1.326, -3.995, 13.089], [-8.784, -0.884, 12.946], [-5.989, -6.925, 13.084], [-0.724, -0.659, 13.178], [-8.348, -6.127, 13.076], [-3.122, -0.084, 12.999], [-11.19, -0.004, 13.039], [-12.949, -12.111, 15.688], [-15.256, -13.749, 15.44], [-12.118, -8.077, 15.421], [-14.504, -9.699, 15.126], [-16.679, -11.413, 15.348], [-9.692, -3.544, 14.874], [-13.958, -5.926, 15.224], [-16.178, -7.488, 15.483], [-18.308, -9.179, 15.415], [-20.505, -10.812, 15.53], [-15.084, -3.341, 15.314], [-17.575, -4.272, 14.93], [-18.843, -6.604, 14.947], [-10.648, -13.269, 14.966], [-16.554, -0.96, 15.207], [-19.322, -2.451, 15.318], [-10.667, -10.422, 15.456], [-9.923, -6.276, 15.533], [-10.909, -12.417, 17.382], [-13.252, -14.356, 17.102], [-10.253, -8.413, 17.331], [-12.577, -10.064, 17.334], [-14.896, -11.835, 17.35], [-9.467, -4.374, 17.36], [-11.882, -6.031, 17.264], [-14.128, -7.806, 17.256], [-16.342, -9.493, 17.302], [-18.633, -11.138, 17.303], [-13.242, -3.763, 17.176], [-15.598, -5.362, 17.231], [-17.95, -7.074, 17.37], [-20.294, -8.642, 17.157], [-14.896, -1.397, 17.29], [-17.15, -3.031, 17.239], [-19.32, -4.712, 17.129], [-18.634, -0.696, 17.308], [-12.924, -12.16, 19.213], [-15.229, -13.846, 19.213], [-12.157, -8.113, 19.213], [-14.462, -9.799, 19.213], [-16.767, -11.485, 19.213], [-11.391, -4.067, 19.213], [-13.695, -5.753, 19.213], [-16.0, -7.439, 19.213], [-18.304, -9.125, 19.213], [-20.609, -10.811, 19.213], [-15.233, -3.393, 19.213], [-17.538, -5.079, 19.213], [-19.842, -6.764, 19.213], [-11.386, -14.52, 19.213], [-16.771, -1.032, 19.213], [-19.076, -2.718, 19.213], [-10.619, -10.474, 19.213], [-9.853, -6.427, 19.213], [-11.003, -12.497, 21.176], [-13.307, -14.183, 21.176], [-10.236, -8.45, 21.176], [-12.54, -10.136, 21.176], [-14.845, -11.822, 21.176], [-9.469, -4.404, 21.176], [-11.774, -6.09, 21.176], [-14.078, -7.776, 21.176], [-16.383, -9.462, 21.176], [-18.688, -11.148, 21.176], [-13.312, -3.73, 21.176], [-15.616, -5.416, 21.176], [-17.921, -7.102, 21.176], [-20.226, -8.788, 21.176], [-14.85, -1.37, 21.176], [-17.154, -3.056, 21.176], [-19.459, -4.741, 21.176], [-18.692, -0.695, 21.176]]}, "structure_relaxed_by_DFT": {"cell_angstrom": [[-10.761, 6.069, 0.0], [-2.3, -12.139, 0.0], [0.0, 0.0, 26.675]], "elements": ["Y", "Y", "Y", "O", "O", "O", "O", "O", "O", "O", "O", "O", "Y", "Y", "Y", "O", "O", "O", "O", "O", "O", "Si", "Si", "Si", "Si", "Si", "Si", "O", "O", "O", "O", "O", "O", "Y", "Y", "Y", "O", "O", "O", "O", "O", "O", "O", "O", "O", "Y", "Y", "Y", "Y", "Y", "Y", "O", "O", "O", "O", "O", "O", "O", "O", "O", "Y", "Y", "Y", "O", "O", "O", "O", "O", "O", "Si", "Si", "Si", "Si", "Si", "Si", "O", "O", "O", "O", "O", "O", "Y", "Y", "Y", "O", "O", "O", "O", "O", "O", "O", "O", "O", "Y", "Y", "Y", "Pt", "Pt", "Pt", "Pt", "Pt", "Pt", "Pt", "Pt", "Pt", "Pt", "Pt", "Pt", "Pt", "Pt", "Pt", "Pt", "Pt", "Pt", "Pt", "Pt", "Pt", "Pt", "Pt", "Pt", "Pt", "Pt", "Pt", "Pt", "Pt", "Pt", "Pt", "Pt", "Pt", "Pt", "Pt", "Pt", "Pt", "Pt", "Pt", "Pt", "Pt", "Pt", "Pt", "Pt", "Pt", "Pt", "Pt", "Pt", "Pt", "Pt", "Pt", "Pt", "Pt", "Pt", "Pt", "Pt", "Pt", "Pt", "Pt", "Pt", "Pt", "Pt", "Pt", "Pt", "Pt", "Pt", "Pt", "Pt", "Pt", "Pt", "Pt", "Pt"], "positions_angstrom": [[-3.881, -7.128, 5.669], [-9.522, 5.011, 5.669], [-6.701, -1.059, 5.669], [-8.947, -0.247, 5.5], [-6.126, -6.316, 5.5], [-1.006, -0.247, 5.5], [-2.956, -9.04, 5.752], [-8.597, 3.099, 5.752], [-5.777, -2.97, 5.752], [-11.09, -5.138, 6.25], [-5.97, 0.931, 6.25], [-3.149, -5.138, 6.25], [-7.146, -4.426, 6.514], [-4.325, -10.495, 6.514], [-9.966, 1.644, 6.514], [-10.925, -1.92, 6.462], [-8.105, -7.99, 6.462], [-2.985, -1.92, 6.462], [-8.233, -2.395, 6.711], [-5.413, -8.464, 6.711], [-11.054, 3.674, 6.711], [-9.483, -1.318, 6.63], [-6.663, -7.388, 6.63], [-1.542, -1.318, 6.63], [-10.447, -5.522, 7.696], [-5.326, 0.547, 7.696], [-2.506, -5.522, 7.696], [-2.897, -7.14, 7.769], [-10.838, -7.14, 7.769], [-5.717, -1.07, 7.769], [-8.87, -5.231, 7.824], [-3.75, 0.838, 7.824], [-11.691, 0.838, 7.824], [-12.323, -3.008, 7.683], [-7.203, 3.062, 7.683], [-4.382, -3.008, 7.683], [-9.261, -0.473, 8.027], [-6.441, -6.542, 8.027], [-1.32, -0.473, 8.027], [-6.436, -3.737, 8.432], [-3.616, -9.806, 8.432], [-9.256, 2.332, 8.432], [-11.341, -4.798, 8.832], [-6.22, 1.272, 8.832], [-3.4, -4.798, 8.832], [-7.558, -1.705, 9.018], [-4.737, -7.774, 9.018], [-10.378, 4.365, 9.018], [-7.44, -5.262, 9.64], [-2.328, 0.808, 9.627], [-10.289, 0.827, 9.625], [-11.661, -2.2, 9.667], [-8.836, -8.304, 9.666], [-3.7, -2.246, 9.637], [-8.485, -3.238, 10.364], [-5.748, -9.328, 10.356], [-0.617, -3.267, 10.378], [-8.477, -0.245, 10.468], [-5.672, -6.441, 10.575], [-0.602, -0.457, 10.61], [-10.582, -3.881, 10.928], [-5.516, 2.097, 10.946], [-2.701, -3.948, 10.968], [-3.309, -7.89, 10.862], [-8.927, 4.256, 10.864], [-6.091, -1.818, 10.847], [-9.297, -5.958, 10.899], [-4.175, 0.093, 10.85], [-1.41, -5.94, 10.885], [-1.731, -7.569, 10.866], [-9.642, -7.579, 10.863], [-4.509, -1.518, 10.827], [-5.467, -5.741, 12.024], [-2.606, -11.723, 11.953], [-8.284, 0.381, 11.944], [-6.776, -4.757, 12.03], [-3.93, -10.759, 11.914], [-9.592, 1.375, 12.043], [-11.956, -5.014, 12.122], [-6.858, 0.954, 12.273], [-4.048, -5.118, 12.309], [-7.537, -2.73, 12.318], [-4.833, -8.792, 12.291], [-10.48, 3.43, 12.306], [-11.696, -2.003, 12.201], [-8.842, -8.118, 12.19], [-3.689, -2.069, 12.136], [-9.286, -3.982, 12.911], [-4.142, 1.881, 12.927], [-1.317, -4.001, 13.052], [-8.804, -0.903, 12.884], [-5.998, -6.944, 13.066], [-0.734, -0.662, 13.148], [-8.355, -6.126, 13.046], [-3.111, -0.101, 12.963], [-11.167, -0.007, 12.989], [-12.981, -12.081, 15.633], [-15.287, -13.691, 15.373], [-12.131, -8.063, 15.391], [-14.514, -9.72, 15.109], [-16.761, -11.412, 15.289], [-9.715, -3.506, 14.832], [-13.959, -5.899, 15.185], [-16.149, -7.495, 15.453], [-18.352, -9.188, 15.36], [-20.553, -10.805, 15.498], [-15.117, -3.26, 15.344], [-17.507, -4.346, 14.939], [-18.871, -6.626, 14.875], [-10.678, -13.239, 14.919], [-16.735, -0.968, 15.213], [-19.217, -2.461, 15.318], [-10.708, -10.418, 15.39], [-9.92, -6.326, 15.492], [-10.964, -12.439, 17.321], [-13.28, -14.333, 17.032], [-10.253, -8.43, 17.254], [-12.606, -10.045, 17.273], [-14.922, -11.802, 17.281], [-9.502, -4.379, 17.291], [-11.891, -6.005, 17.2], [-14.136, -7.777, 17.208], [-16.374, -9.479, 17.24], [-18.67, -11.121, 17.25], [-13.241, -3.737, 17.122], [-15.636, -5.344, 17.164], [-17.968, -7.074, 17.277], [-20.309, -8.647, 17.122], [-14.903, -1.342, 17.252], [-17.185, -3.031, 17.222], [-19.39, -4.754, 17.048], [-18.66, -0.678, 17.276], [-12.949, -12.152, 19.104], [-15.254, -13.838, 19.104], [-12.182, -8.106, 19.104], [-14.487, -9.792, 19.104], [-16.792, -11.478, 19.104], [-11.416, -4.059, 19.104], [-13.72, -5.745, 19.104], [-16.025, -7.431, 19.104], [-18.33, -9.117, 19.104], [-20.634, -10.803, 19.104], [-15.258, -3.385, 19.104], [-17.563, -5.071, 19.104], [-19.868, -6.757, 19.104], [-11.411, -14.512, 19.104], [-16.796, -1.025, 19.104], [-19.101, -2.711, 19.104], [-10.644, -10.466, 19.104], [-9.878, -6.42, 19.104], [-11.028, -12.489, 21.067], [-13.332, -14.175, 21.067], [-10.261, -8.443, 21.067], [-12.566, -10.129, 21.067], [-14.87, -11.815, 21.067], [-9.494, -4.397, 21.067], [-11.799, -6.083, 21.067], [-14.104, -7.768, 21.067], [-16.408, -9.454, 21.067], [-18.713, -11.14, 21.067], [-13.337, -3.722, 21.067], [-15.642, -5.408, 21.067], [-17.946, -7.094, 21.067], [-20.251, -8.78, 21.067], [-14.875, -1.362, 21.067], [-17.18, -3.048, 21.067], [-19.484, -4.734, 21.067], [-18.718, -0.688, 21.067]]}, "notes_on_the_results": {"warnings": ["The first layer's atoms have moved sideways against one another by 0.6 Å in rms, so that layer has turned or rearranged under the rest of the film, and the results are for that structure. In PET-MAD this placing takes 0.78 J/m² to part, against a median of 0.74 for all 16.", "Relaxed from where they part, the two sides would give 1.31 J/m². The work to part is less, since a side lies lower when it's relaxed as it was first made."]}, "run_times": ["search of a film's placings with PET-MAD (168 atoms): 275 s on 16 vCPUs (AMD EPYC).", "r²SCAN+rVV10 relaxation of a slab, 5 runs (72 to 168 atoms): 62 to 964 s each on 16 vCPUs (AMD EPYC, Intel Xeon).", "r²SCAN+rVV10 levels of a slab (168 atoms): 110 s on 16 vCPUs (AMD EPYC)."]}